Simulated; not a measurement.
{"material": "amorphous Ba₀.₆Hf₀.₄O₁.₄ on GaN", "family": "amorphous insulators on GaN and silicon carbide", "design": {"channel": "GaN", "host": "Ba", "guest": "Hf", "share": 0.4, "nitrogen": 0}, "what": "band alignment of amorphous Ba₀.₆Hf₀.₄O₁.₄ on GaN(0001)", "method": "The line-up is the mean of 10 stacks in r²SCAN, and the insulator's edges are the median of 6 vibrating cells in dielectric-dependent PBE0. All were quenched with the learned potential PET-MAD. The channel's edges are HSE06's, with spin–orbit coupling. The code is our DFT code, but for the channel's lattice and spin–orbit shift and the permittivity, which are VASP's. The interfaces are abrupt, with no interlayer. A stack has a gap if r²SCAN gives it over 0.3 eV at its one k-point. The others are averaged in, and the barriers are unsound if they are the majority. The optical permittivity is from r²SCAN in VASP.", "check_against_measurements": {"summary": "Barriers for holes were compared with 18 photoemission values from three groups, mostly of simple oxides on GaN. A change of insulator within one group's values was 0.63 eV off, against 1.03 eV for predicting no change, but among the metal oxides alone it was hardly better than predicting no change. Barriers for electrons failed the same check (1.6 eV off, no better than no change), and oxynitrides, the interface's own dipole and the other properties are unchecked.", "properties": {"barrier for holes": {"bar": "missed, with an error in a change of 0.63 eV, where 0.5 was allowed and predicting no change gives 1.03", "least_change_taken_as_resolved": "0.65 eV"}}, "failed": {"barrier for electrons": "an error in a change of 1.63 eV, against a bar of 0.50 and 1.60 for predicting no change"}}, "known_limit": "Against 12 measured cases on GaN and SiC, ten of this method's conduction edges were within about 0.8 eV, as often high as low. MgO's was about 3 eV too low, and that of an oxide of Al and Ti 1.5 eV too high. So a change in the barrier for electrons between insulators was no better than predicting none.", "caveats": ["By our own rule, a cell is partly crystallised if its cations' strongest Bragg peak is over half a perfect crystal's. Glassy ones have 0.15 to 0.4 of it, and some lie between.", "The hybrid's gaps of these glasses can miss those of real films by about 2 eV either way. Silica's is 9.9 eV against a measured 8.9 (Afanas'ev and Stesmans, 2000), and MgO's barriers on GaN are 2.3 eV for holes and 0.1 for electrons, against a measured 1.2 and 2.8 (Supardan and colleagues, 2019)."], "percent_of_stacks_with_a_gap": 100.0, "channel_gap_ev": 3.154, "values": {"electron_barrier_ev": 1.681, "hole_barrier_ev": 0.4, "insulator_gap_ev": 5.235, "density_g_cm3": 6.249, "optical_permittivity": 3.416}, "standard_errors_of_sampling": {"electron_barrier_ev": 0.081, "hole_barrier_ev": 0.076, "insulator_gap_ev": 0.056, "density_g_cm3": 0.071, "optical_permittivity": 0.032}, "partly_crystallised_but_counted_with_the_rest": {"stacks": "0 of 10", "cells_of_the_glass": "0 of 6"}, "definitions": "The barrier for holes is the channel's valence edge less the insulator's, and that for electrons is the insulator's conduction edge less the channel's. By our own rule, the glass's valence edge passes over one filled level for every 20 anions, which in oxides usually puts it 0.2 to 0.7 eV under the highest, and with nitrogen can put it further. Its conduction edge passes over up to as many empty levels that are spread over fewer than ten atoms.", "run_times": ["r²SCAN and HSE06 on the channel's crystal in our DFT code (4 atoms): 11 s on 16 vCPUs (Intel Xeon).", "melt, quench and vibrations of the glass with PET-MAD, 6 runs (96 atoms): 1,616 to 1,726 s each on 4 vCPUs (AMD EPYC).", "r²SCAN relaxation of the glass in our DFT code, 6 runs (96 atoms): 256 to 1,363 s each on 16 vCPUs (AMD EPYC, Intel Xeon).", "levels of the glass in our DFT code, once with HSE06 and twice with dielectric-dependent PBE0, 6 runs (96 atoms): 517 to 951 s each on 16 vCPUs (AMD EPYC).", "melt and quench of the insulator on the channel with PET-MAD, 10 runs (273 atoms): 573 to 1,420 s each on 16 vCPUs (AMD EPYC, Intel Xeon).", "r²SCAN relaxation of the stack in our DFT code, 10 runs (363 atoms): 571 to 1,676 s each on 16 vCPUs (AMD EPYC, Intel Xeon)."]}